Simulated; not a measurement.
{"property": "XPS core-level shifts at a defect", "host": "α-quartz SiO₂", "formula": "SiO2", "space_group": "P3_221", "defect": "Al on a site of Si next to an interstitial Na", "symbol": "Al_Si–Na_i(0)", "charge": 0, "series": ["Core-level shifts of Na in α-quartz SiO₂", "Core-level shifts of Al in α-quartz SiO₂", "Core-level shifts of the host's atoms around a guest on a site of Si next to an interstitial Na in α-quartz SiO₂"], "method": "Every value is calculated by DFT, and not measured, in the plane-wave PAW program VASP 6.6.1. The cell has 144 sites, on a lattice from r²SCAN in our DFT code, with one mean-value k-point, a cutoff of 410 eV, a finer grid for the density than usual and the PAW files Al_GW, Na_pv, O and Si_GW. The start is the lowest state of this charge in an earlier search of many sites, shapes and spins, in r²SCAN and HSE06. Its relaxation is in the meta-GGA r²SCAN, as a closed shell. That state's bonds, charges and core levels are used to choose at most three atoms, within 5.5 Å of the defect. On that structure, r²SCAN, the screened hybrid HSE06 and the GGA PBEsol give each one's binding energy as the difference of two total energies (ΔSCF), without and with a whole core hole. Its electron leaves the cell, the valence electrons relax, and the atoms and the other core electrons are held. The hole has no spin, and there is no spin–orbit coupling. Such an energy holds a constant of the PAW file, so only its shift is given, from a reference in the same supercell. Our own code aligns each cell with the perfect one by its far atoms' core levels, and takes out the potential of a charged defect's images, as Kumagai and Oba's point charges (Phys. Rev. B 89, 195205) in the crystal's calculated static permittivity. Bader charges are from critic2, with the smooth valence density summed in the whole density's basins, so they can differ from all-electron ones. The warm-ups start from neutral atoms' density, which in a charged cell draws a harmless warning from VASP's mixer (BRMIX).", "definitions": "A positive shift is to a higher binding energy. It's that between two peaks of one sample, with one Fermi level, in the limit of few defects. A defect that moves the Fermi level also moves all the peaks together, which isn't counted. A charged defect's own potential is counted, with no screening by free carriers or by a nearby defect of the other sign. The initial-state part is from the Kohn–Sham core level in the ground state, and the screening part is the rest, which is negative where the electrons screen the hole better than at the reference. The final state is the one that an SCF with a closed shell reached, and there are no satellites, widths or intensities. Few atoms lie beside a dilute defect, so a shift doesn't show that its peak could be seen. A small v is a vacancy.", "lab_check": "This method missed its lab check, whose mark was a mean miss of 25%. On 36 shifts of a host's atom with one or two known bonds changed, r²SCAN's mean miss was 0.63 eV, or 56% of the measured shifts' mean size (59% in HSE06 and 52% in PBEsol). Of the 34 that were measured at 0.3 eV or more, it gave 33 the right sign and 1 almost no shift, but it gave the smaller shift of Si–H in silicon the wrong sign. All are lines of O, C, Si, Ge or As, so no metal's line was checked, and none was measured at a lone defect in a bulk crystal. They are of the same bond at a surface, at an interface or in a film, where its strain, screening and charge differ. Our shift was too large in 13 of the 14 where our defect was charged (mostly O–H), and too small in 15 of the 22 where it was neutral. On 6 shifts between two forms of a guest, mostly in heavily doped or implanted samples, r²SCAN's mean miss was 2.55 eV (89%), with every sign right. Most of that miss is from two shifts in SiO₂ between forms of opposite charge, which it made about 2.5 times too large.", "known_error": "In our tests in r²SCAN, a cell about twice as large moved 35 shifts at 16 charged defects by a mean 0.02 eV (1.5% of their mean size) and at most 0.08, and 12 shifts at 6 neutral ones by a mean 0.04 eV (6%) and at most 0.15, at a deep defect in silicon. A cutoff of 600 eV with harder PAW files for the light elements moved 20 shifts by a mean 0.01 eV (0.7%). Like atoms' core levels in the perfect cells differ by up to 0.04 eV, and mostly by under 0.01, so a shift of under 0.1 eV means little. Searching 61 defects again, with three times the random moves, found a lower state at 7 of their 183 stable charges (4%).", "notes": ["In our tests on a few gas molecules, the frozen core of this PAW file for Al put two Al 2p shifts a mean 0.15 eV (12%) off all-electron ΔSCF's in PySCF."], "lines": [{"line": "Na 1s", "atom": "Na1", "which": "the defect's own Na", "neighbours_in_r²SCAN": "6 O at 2.16 to 2.65 Å", "Bader_charge_in_r²SCAN_e": 0.87, "against": "the line of Na_i(+1) in the same crystal", "shift_eV": {"r²SCAN": -1.21, "HSE06": -1.21, "PBEsol": -1.19}, "agreement_between_methods": "The three methods agree on the sign. They span 0.02 eV, or 2% of their mean size.", "parts_in_r²SCAN_eV": {"initial_state": -1.18, "screening": -0.03}, "alignment_and_images_included_in_r²SCAN_eV": -0.75, "reference_sites_in_r²SCAN": [{"neighbours": "6 O at 2.17 to 2.47 Å and 2 Si at 2.80 to 2.81 Å", "Bader_charge_e": 0.87}]}, {"line": "Al 2p", "atom": "Al2", "which": "the defect's own Al", "neighbours_in_r²SCAN": "4 O at 1.70 to 1.77 Å", "Bader_charge_in_r²SCAN_e": 2.51, "against": "the line of Al_Si(-1) in the same crystal", "shift_eV": {"r²SCAN": 1.24, "HSE06": 1.25, "PBEsol": 1.22}, "agreement_between_methods": "The three methods agree on the sign. They span 0.03 eV, or 2% of their mean size.", "parts_in_r²SCAN_eV": {"initial_state": 1.24, "screening": 0.0}, "alignment_and_images_included_in_r²SCAN_eV": 0.8, "reference_sites_in_r²SCAN": [{"neighbours": "4 O at 1.73 Å", "Bader_charge_e": 2.51}]}, {"line": "O 1s", "atom": "O5", "which": "the O whose bonds the defect changes most, or one of several such, which is on or near a site of its own, 1.8 Å from the nearest part of the defect", "neighbours_in_r²SCAN": "1 Si at 1.59 Å, 1 Al at 1.76 Å and 1 Na at 2.16 Å", "Bader_charge_in_r²SCAN_e": -1.63, "against": "the line of O in the perfect crystal", "shift_eV": {"r²SCAN": -0.95, "HSE06": -0.96, "PBEsol": -0.9}, "agreement_between_methods": "The three methods agree on the sign. They span 0.06 eV, or 6% of their mean size.", "parts_in_r²SCAN_eV": {"initial_state": -0.86, "screening": -0.09}, "alignment_and_images_included_in_r²SCAN_eV": 0.04, "reference_sites_in_r²SCAN": [{"neighbours": "2 Si at 1.61 to 1.62 Å", "Bader_charge_e": -1.63}]}], "structure_in_r²SCAN": {"shape": "One Na lies between the sites, with 6 O at 2.16 to 2.65 Å. One Al lies 0.36 Å from a 4-fold site of Si, with 4 O at 1.70 to 1.77 Å. Those two atoms are 2.86 Å apart.", "largest_force_eV_per_Å": 0.03, "triplet_above_the_closed_shell_at_this_structure_and_k_point_eV": 6.72, "nearest_and_most_shifted_atoms": {"columns": "atom, x, y and z (Å from the defect's middle), Bader charge (e), and initial-state shift (eV; Al 2p, Na 1s, O 1s and Si 2p) from its own site in the perfect crystal, or for one of the defect's own atoms from its reference", "rows": ["Na1 -0.629 -1.251 0.282 +0.87 -1.18", "Al2 0.629 1.252 -0.282 +2.51 +1.24", "O3 0.060 2.659 -1.055 -1.63 -1.29", "O4 2.200 1.394 0.380 -1.62 -1.30", "O5 -0.487 0.782 0.996 -1.63 -0.86", "O6 0.558 -0.168 -1.334 -1.64 -0.81", "O7 -0.600 -3.441 0.342 -1.64 +0.64", "O8 -2.462 -2.122 -0.885 -1.64 +0.60", "O9 -2.346 -0.654 2.130 -1.64 +0.22", "O10 0.438 -2.353 2.448 -1.64 +0.47", "Si11 -1.950 0.859 1.619 +3.25 -0.29", "Si12 -2.079 -3.606 -0.322 +3.25 +0.43", "Si13 0.484 -3.707 1.538 +3.26 +0.43", "Si14 3.029 0.730 1.557 +3.25 -0.60", "Si15 -1.030 3.047 -2.136 +3.25 -0.60", "Si16 1.463 -1.279 -2.039 +3.25 -0.28"]}, "references": {"Al_Si(-1)": "One Al lies on a 4-fold site of Si, with 4 O at 1.73 Å.", "Na_i(+1)": "One Na lies between the sites, with 6 O at 2.17 to 2.47 Å and 2 Si at 2.80 to 2.81 Å."}, "primitive_cell_Å": ["4.9192 0.0000 0.0000", "-2.4596 4.2602 0.0000", "0.0000 0.0000 5.4160"], "supercell_matrix": [[-2, 1, 0], [-2, -3, 0], [2, 1, 2]], "nearest_image_Å": 13}, "run_times": ["r²SCAN relaxation in VASP, with core levels and a triplet's single point, 3 runs (144 to 145 atoms): 633 to 1,164 s each on 16 vCPUs (AMD EPYC, Intel Xeon).", "r²SCAN relaxation of the perfect cell in VASP, with core levels (144 atoms): 308 s on 16 vCPUs (AMD EPYC).", "r²SCAN single point in VASP, and its Bader charges in critic2, 4 runs (144 to 145 atoms): 270 to 456 s each on 16 vCPUs (AMD EPYC).", "r²SCAN single points without a core hole and with each, in VASP, from a semilocal warm-up, 4 runs (144 to 145 atoms): 286 to 539 s each on 16 vCPUs (AMD EPYC).", "HSE06 single point without a core hole, in VASP, from a semilocal warm-up, 4 runs (144 to 145 atoms): 545 to 655 s each on 16 vCPUs (AMD EPYC, Intel Xeon).", "HSE06 single point with a core hole, in VASP, from a semilocal warm-up, 6 runs (144 to 145 atoms): 521 to 763 s each on 16 vCPUs (AMD EPYC).", "PBEsol single points without a core hole and with each, in VASP, from a semilocal warm-up, 4 runs (144 to 145 atoms): 152 to 385 s each on 16 vCPUs (AMD EPYC, Intel Xeon).", "PBEsol single point without a core hole, in VASP, from a semilocal warm-up (144 atoms): 79 s on 16 vCPUs (Intel Xeon)."]}